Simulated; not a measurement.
{"formula": "ZrNb3In2C2", "space_group": "P3m1", "property": "plasma frequency and Fermi velocity", "method": {"name": "r²SCAN", "program": "The DFT code and BoltzTraP2 26.3.1", "known_error": "In our tests on 28 metals, its plasma frequencies missed the measured ones by 13% in the median and were mostly too high, most of all in the magnets Fe and FeSn, at 1.7 and 2.6 times the measured."}, "notes": ["BoltzTraP2 interpolated the bands from 1117 irreducible k-points. The sums over the Fermi surface are at 300 K, without spin–orbit coupling. The plasma frequency is Drude's, unscreened. All electrons are taken to have one mean free path λ, which isn't calculated. Correlations that make electrons heavier are left out."], "structure": {"cell": {"a": 3.212, "c": 14.651}, "sites": [["Zr", "1a", 0, 0, 0], ["Nb", "1a", 0, 0, 0.339], ["Nb", "1b", "1/3", "2/3", 0.5001], ["Nb", "1b", "1/3", "2/3", 0.829], ["In", "1a", 0, 0, 0.6645], ["In", "1b", "1/3", "2/3", 0.1742], ["C", "1c", "2/3", "1/3", 0.4192], ["C", "1c", "2/3", "1/3", 0.9101]], "relaxed_in": "r²SCAN", "starting_structure": "a calculated one, made by putting other elements into a structure from the Materials Project or the Crystallography Open Database and relaxing it with the learned potential PET-OMat"}, "values": {"plasma_frequency_eV": 3.21, "rms_fermi_velocity_1e5_m_per_s": 4.4, "resistivity_times_mean_free_path_1e-16_ohm_m2": 22.2, "lowest_plasma_frequency_eV": 2.42, "highest_plasma_frequency_eV": 3.55, "resistivity_times_mean_free_path_along_best_axis_1e-16_ohm_m2": 18.5, "resistivity_times_mean_free_path_along_worst_axis_1e-16_ohm_m2": 37.1}, "ground_state": {"method": "r²SCAN", "program": "dft", "energy_above_hull_meV_per_atom": 13, "magnetic_order": "none"}, "notes_on_the_results": {"notes": ["The plasma frequency is 3.55 eV in the ab plane and 2.42 along c, with a root mean square of 3.21. On their own k-mesh, these sums have 0.33 states per eV and atom at the Fermi level.", "The resistivity times λ is 18.5 × 10⁻¹⁶ Ω m² in the ab plane and 37.1 along c, with a harmonic mean of 22.2."]}, "run_times": {"this_property": ["r²SCAN single point with band energies (8 atoms, 432 k-points, bands at 100 k-points): 24 s on 4 vCPUs (AMD EPYC).", "r²SCAN single point with band energies, 6 runs (8 atoms, 432 k-points): from 12 s (bands at 198 k-points) to 22 s (bands at 1,117 k-points) on 16 vCPUs (AMD EPYC), summing to 94 s.", "BoltzTraP2, band interpolation and Boltzmann transport, 4 runs (8 atoms, 5 bands): from 4 s (423 irreducible k-points) to 8 s (1,117 irreducible k-points) on 4 vCPUs (AMD EPYC), summing to 24 s.", "Together these used 28 vCPU-minutes."]}}